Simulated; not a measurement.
{"formula": "Y2Mg6Zr", "space_group": "P6/mmm", "property": "plasma frequency and Fermi velocity", "method": {"name": "r²SCAN", "program": "The DFT code and BoltzTraP2 26.3.1", "known_error": "In our tests on 28 metals, its plasma frequencies missed the measured ones by 13% in the median and were mostly too high, most of all in the magnets Fe and FeSn, at 1.7 and 2.6 times the measured."}, "notes": ["BoltzTraP2 interpolated the bands from 110 irreducible k-points. The sums over the Fermi surface are at 300 K, without spin–orbit coupling. The plasma frequency is Drude's, unscreened. All electrons are taken to have one mean free path λ, which isn't calculated. Correlations that make electrons heavier are left out.", "These are the figures of the magnetic order that is given, and can change much with that order."], "caution": "The crystal's structure or ground state is in some doubt; see the notes after the results.", "structure": {"cell": {"a": 8.877, "c": 3.276}, "sites": [["Y", "2c", "1/3", "2/3", 0], ["Mg", "6k", 0.3253, 0, 0.5], ["Zr", "1a", 0, 0, 0]], "relaxed_in": "r²SCAN", "starting_structure": "a calculated one from the Alexandria database"}, "values": {"plasma_frequency_eV": 3.88, "rms_fermi_velocity_1e5_m_per_s": 4.49, "resistivity_times_mean_free_path_1e-16_ohm_m2": 15.4, "lowest_plasma_frequency_eV": 3.25, "highest_plasma_frequency_eV": 4.91, "resistivity_times_mean_free_path_along_best_axis_1e-16_ohm_m2": 9.29, "resistivity_times_mean_free_path_along_worst_axis_1e-16_ohm_m2": 23.0, "spin_polarisation_of_current_percent": -17}, "ground_state": {"method": "r²SCAN", "program": "dft", "energy_above_hull_meV_per_atom": 81, "magnetic_order": "ferromagnetic"}, "notes_on_the_results": {"notes": ["The plasma frequency is 3.25 eV in the ab plane and 4.91 along c, with a root mean square of 3.88.", "The resistivity times λ is 23.0 × 10⁻¹⁶ Ω m² in the ab plane and 9.29 along c, with a harmonic mean of 15.4.", "The mean plasma frequency is 2.51 eV for the majority spin and 2.97 eV for the minority spin, which add in squares. In these sums the two spins have 0.33 and 0.38 states per eV and atom, with root-mean-square velocities of 4.26 and 4.68 × 10⁵ m/s. With one relaxation time, the current's spin polarisation is 17%, in favour of the minority spin.", "The remaining notes are on the crystal's structure and ground state.", "DFT often gives a metal weak moments that the real one lacks, so this one's may not be real."]}, "run_times": {"this_property": ["r²SCAN single point with band energies, 3 runs (9 atoms, 540 k-points, spin-polarised): from 13 s (bands at 48 k-points) to 25 s (bands at 320 k-points) on 16 vCPUs (AMD EPYC), summing to 52 s.", "BoltzTraP2, band interpolation and Boltzmann transport, 2 runs (9 atoms, 19 bands): 8 s (110 irreducible k-points) and 9 s (48 irreducible k-points) on 4 vCPUs (AMD EPYC).", "Together these used 15 vCPU-minutes."]}}